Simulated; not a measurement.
{"formula": "MgAg5In2", "space_group": "I4/mmm", "property": "plasma frequency and Fermi velocity", "method": {"name": "r²SCAN", "program": "The DFT code and BoltzTraP2 26.3.1", "known_error": "In our tests on 28 metals, its plasma frequencies missed the measured ones by 13% in the median and were mostly too high, most of all in the magnets Fe and FeSn, at 1.7 and 2.6 times the measured."}, "notes": ["BoltzTraP2 interpolated the bands from 2176 irreducible k-points. The sums over the Fermi surface are at 300 K, without spin–orbit coupling. The plasma frequency is Drude's, unscreened. All electrons are taken to have one mean free path λ, which isn't calculated. Correlations that make electrons heavier are left out."], "values": {"plasma_frequency_eV": 7.69, "rms_fermi_velocity_1e5_m_per_s": 12.6, "resistivity_times_mean_free_path_1e-16_ohm_m2": 10.8, "lowest_plasma_frequency_eV": 7.58, "highest_plasma_frequency_eV": 7.91, "resistivity_times_mean_free_path_along_best_axis_1e-16_ohm_m2": 10.2, "resistivity_times_mean_free_path_along_worst_axis_1e-16_ohm_m2": 11.1}, "structure": {"cell": {"a": 6.281, "c": 7.562}, "sites": [["Mg", "2a", 0, 0, 0], ["Ag", "2b", 0, 0, 0.5], ["Ag", "8f", 0.25, 0.25, 0.25], ["In", "4c", 0, 0.5, 0]], "relaxed_in": "r²SCAN", "starting_structure": "a calculated one from the Alexandria database"}, "ground_state": {"method": "r²SCAN", "program": "dft", "energy_above_hull_meV_per_atom": 27, "magnetic_order": "none"}, "notes_on_the_results": {"notes": ["The plasma frequency is 7.58 eV in the ab plane and 7.91 along c, with a root mean square of 7.69. On their own k-mesh, these sums have 0.27 states per eV and atom at the Fermi level.", "The resistivity times λ is 11.1 × 10⁻¹⁶ Ω m² in the ab plane and 10.2 along c, with a harmonic mean of 10.8."]}, "run_times": {"this_property": ["r²SCAN single point with band energies, 2 runs (8 atoms, 7×7×7 k-mesh): 16 s (bands at 59 k-points) and 23 s (bands at 126 k-points) on 4 vCPUs (AMD EPYC).", "r²SCAN single point with band energies, 8 runs (8 atoms, 7×7×7 k-mesh): from 9 s (bands at 349 k-points) to 30 s (bands at 1,088 k-points) on 16 vCPUs (AMD EPYC), summing to 2.1 min.", "BoltzTraP2, band interpolation and Boltzmann transport, 5 runs (8 atoms, 5 bands): from 10 s (349 irreducible k-points) to 34 s (2,176 irreducible k-points) on 4 vCPUs (Intel Xeon), summing to 81 s.", "Together these used 42 vCPU-minutes."]}}